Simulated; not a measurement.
{"formula": "Mo2Ni9Zn", "space_group": "P4/mmm", "property": "optical response and colour of a metal", "method": {"name": "r²SCAN", "program": "dft", "known_error": "In our tests on 21 metals, its reflectance near 633 nm missed the measured one by 4 percentage points in the median, but by 19 to 28 in copper, TiN and AuAl₂, and in an earlier test by 38 in VN."}, "notes": ["The spectrum is that of independent particles, without local fields or spin–orbit coupling. The free electrons' damping isn't calculated, but taken as 0.1 eV. The transitions between bands are smeared by 0.1 eV, and their lifetimes, which would smooth peaks and dips, are left out.", "A reflectance is a flat surface's at normal incidence, and the colour is that of its mirror reflection in daylight. They and ε are means over polarisations. The film is free-standing and has that mean ε, and the sunlight is AM1.5G. The sphere is far smaller than the wavelength, and a value for a range is a mean over photon energy.", "These are the figures of the magnetic order that is given, and can change much with that order. The plasma energy and colour can be far off if the moments are false.", "The lowest plasmon is taken as the first energy at which ε₁ rises through zero with an ε₂ under 2, or under 5 if that zero is sharp. The strongest peak of energy loss can lie far higher. Over 8 eV ε₁ often grazes zero, so the plasmon can be many eV wide, and another zero could have counted. Its energy hasn't been tested against measurement."], "caution": "The crystal's structure or ground state is in some doubt; see the notes after the results.", "values": {"unscreened_plasma_energy_of_free_electrons_eV": 2.61, "least_unscreened_plasma_energy_over_polarisations_eV": 2.12, "polarisation_of_plasmon_and_onset": "across c", "lowest_plasmon_eV": 13.48, "interband_onset_eV": null, "reflectance_percent": {"450 nm": 66, "550 nm": 67, "633 nm": 67, "650 nm": 67}, "permittivity_at_633_nm": {"ε1": -6.3, "ε2": 41}, "interband_ε2": {"0.5 eV": 57, "0.75 eV": 64, "1 eV": 58, "1.25 eV": 55, "1.5 eV": 56, "2 eV": 41, "3 eV": 20, "5 eV": 6.7}, "plasmonic_quality_−ε1/ε2_at_633_nm": 0.15, "colour_CIELAB": {"L*": 85, "a*": 0, "b*": 1, "C*": 1}, "sunlight_absorbed_by_an_opaque_piece_percent": 33, "daylight_through_a_10_nm_film_percent": 11, "width_of_hyperbolic_range_eV": 0.0, "absorption_of_a_small_sphere_in_water_um2_per_um3": {"400 to 700 nm": 8.9, "700 to 1350 nm": 2.4}, "mean_interband_ε2_from_800_to_2500_nm": 59}, "structure": {"cell": {"a": 3.573, "c": 10.723}, "sites": [["Mo", "2g", 0, 0, 0.3266], ["Ni", "1c", 0.5, 0.5, 0], ["Ni", "2e", 0, 0.5, 0.5], ["Ni", "2h", 0.5, 0.5, 0.3326], ["Ni", "4i", 0, 0.5, 0.1655], ["Zn", "1a", 0, 0, 0]], "relaxed_in": "r²SCAN", "starting_structure": "a calculated one from the Alexandria database"}, "ground_state": {"method": "r²SCAN", "program": "dft", "energy_above_hull_meV_per_atom": 68, "magnetic_order": "ferromagnetic", "kind_of_order_is_decided_in_this_method": false}, "notes_on_the_results": {"notes": ["The free electrons' plasma energy is 2.61 eV (2.8 across c and 2.1 along c). The plasmon is given for light polarised across c, where the crystal conducts best. That polarisation's ε₁ first rises through zero at 0.42 eV, but with an ε₂ of 75 that is too damped to count as a plasmon. The lowest zero that is sharp, or has little loss, is the plasmon at 13.48 eV.", "For light polarised across c, the ε₂ of the transitions between bands is already over 1 at 0.3 eV, the lowest energy that is looked at, so no onset is given. A clear window, in which it stays under 1 just above the plasmon, is looked for only where the plasmon lies under 5 eV.", "The absorption of a small sphere of it in water has no strong, clear peak between 0.5 and 5 eV, but rises to 78 μm² per μm³ by 5 eV. The sphere's plasmon needs ε₁ near −3.5 and a small ε₂.", "From 0.3 eV, the lowest energy that is looked at, to 0.41 eV, ε₁ is negative for one polarisation and positive for another, and that is the widest of several such stretches. But to count as hyperbolic it has to be larger in size than ε₂ in both, and no such range is 0.05 eV wide. Within that stretch it comes nearest at 0.35 eV, where ε is −24 + 99i across c and 16 + 68i along c.", "The remaining notes are on the crystal's structure and ground state.", "The magnetic order is undecided, since the lowest states are too close to rank with confidence. DFT often gives a metal weak moments that the real one lacks, so this one's may not be real."]}, "run_times": {"this_property": ["r²SCAN single point with independent-particle optics (12 atoms, 784 k-points, 196-point k-mesh for the optics, 204 bands, k·p interpolation between the k-points, spin-polarised): 91 s on 16 vCPUs (Intel Xeon)."]}}